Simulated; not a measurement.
{"formula": "Hf6RuSn2", "space_group": "P-62m", "property": "orbital make-up of the electronic states", "method": {"name": "r²SCAN, with Löwdin's projections of the states", "program": "our DFT code", "known_error": "In our tests on 61 crystals, our DFT code and VASP agreed within 0.05 eV on a centre and 1 point on a share nine times in ten, but another choice of orbitals often changes a share by 10 to 60% of itself, and typically moves a centre by 0.1 eV, or by 0.3 for an early metal's d and 0.7 for a metal's p."}, "notes": ["Our DFT code projects the states on free atoms' orbitals, made orthogonal by Löwdin's method, and our own script averages over energy, so counts and shares are approximate.", "A shell's centre is the mean energy of the middle 80% of its filled states, over all its element's atoms, and its marks are the means around their 10% and 90% points. Its count includes its share of the bonds, so a formally empty shell has one too.", "Energies are from the Fermi level, and states are counted down to −12 eV, or −17 for Hf 5d, Sn 5s and Sn 5p. A shell may have gaps between its marks, so its centre is a mean and needn't be a level. Weight in a distant band can pull a mark far out, and the centre too.", "Densities of states are of both spins, and are converged to about 5%, except beside narrow peaks and in dips. Those at the Fermi level are averaged over about 0.1 eV, so beside a steep edge they take in its tail.", "The rest of the states lies in shells that aren't named, such as most elements' outer s, or in no orbital, as between the atoms. Most metals' empty p shells aren't projected on, so their neighbours' counts and shares take in part of that weight.", "These states are calculated without spin–orbit coupling, which would split Hf 5d and Sn 5p."], "values": {"filled_shells": {"Hf 5d": {"electrons_per_atom": 3.0, "centre_eV": -1.82, "lower_mark_eV": -4.6, "upper_mark_eV": -0.3}, "Ru 4d": {"electrons_per_atom": 7.3, "centre_eV": -2.79, "lower_mark_eV": -3.8, "upper_mark_eV": -1.3}, "Sn 5s": {"electrons_per_atom": 1.3, "centre_eV": -8.13, "lower_mark_eV": -9.5, "upper_mark_eV": -4.4}, "Sn 5p": {"electrons_per_atom": 3.0, "centre_eV": -3.12, "lower_mark_eV": -5.6, "upper_mark_eV": -1.1}}, "states_at_the_fermi_level_per_eV_per_atom": 0.81, "mean_states_per_eV_per_atom_in_ranges_from_the_fermi_level": {"−1.5 to 0 eV": 0.89, "−0.3 to 0 eV": 0.95, "0 to 0.3 eV": 0.61, "0 to 1.5 eV": 0.61}, "shares_at_the_fermi_level_percent": {"Hf 5d": 76, "Ru 4d": 9, "Sn 5p": 4, "the rest": 11}, "states_at_the_fermi_level_per_eV_per_atom_of_its_element": {"Hf 5d": 0.92, "Ru 4d": 0.63, "Sn 5s": 0.013, "Sn 5p": 0.16}}, "structure": {"cell": {"a": 8.029, "c": 3.398}, "sites": [["Hf", "3f", 0.3917, 0, 0], ["Hf", "3g", 0.7486, 0, 0.5], ["Ru", "1a", 0, 0, 0], ["Sn", "2d", "1/3", "2/3", 0.5]], "relaxed_in": "r²SCAN", "starting_structure": "a calculated one from the Open Quantum Materials Database"}, "ground_state": {"method": "r²SCAN", "program": "our DFT code", "energy_above_hull_meV_per_atom": 20, "magnetic_order": "none"}, "notes_on_the_results": {"notes": ["Within 1.5 eV of the Fermi level the density of states, per eV and atom and averaged over about 0.1 eV, is highest (1.34) at −0.70 eV. It stays above half of that from −1.38 to +0.08 eV. Within 1.5 eV of the Fermi level it is lowest (0.54) at +0.75 eV."]}, "run_times": {"this_property": ["Our DFT code, r²SCAN single point with density of states (9 atoms, 275 k-points, 1,900-point k-mesh for the density of states): 84 s on 16 vCPUs (Intel Xeon)."]}}